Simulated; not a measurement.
{"formula": "Rb2KIrH6", "space_group": "Fm-3m", "property": "electric field gradients and quadrupole couplings", "method": {"name": "r²SCAN", "program": "dft", "known_error": "In our tests on 74 crystals, 83 quadrupole couplings of various elements lay typically 10% from the measured ones, and within 25% four times in five, though small ones can be far off."}, "notes": ["The gradients are for atoms at rest. Vzz is the tensor's principal value of largest size. A coupling is the size of eQVzz/h, for the isotope's tabulated quadrupole moment Q (Stone, IAEA, INDC(NDS)-0833, 2021).", "Spin–orbit coupling is left out, which can move the gradients at and beside Ir. In our tests it moved some heavy elements' by next to nothing, and Bi's in Bi₂Se₃ by over half.", "Our tests had no ²H.", "The remaining notes are on the crystal's structure and ground state.", "The gap in r²SCAN is typically 20 to 30% too narrow, by our tests.", "With spin–orbit coupling a gap in r²SCAN is usually too narrow, so it needn't be nearer the real one than the gap without."], "structure": {"cell": {"a": 8.547}, "sites": [["Rb", "8c", 0.25, 0.25, 0.25], ["K", "4a", 0, 0, 0], ["Ir", "4b", 0.5, 0.5, 0.5], ["H", "24e", 0.3036, 0, 0]], "relaxed_in": "r²SCAN", "starting_structure": "a calculated one from the Alexandria database"}, "values": {"sites": {"Rb": {"Vzz_1e21_V_per_m2": 0.0}, "K": {"Vzz_1e21_V_per_m2": 0.0}, "Ir": {"Vzz_1e21_V_per_m2": 0.0}, "H": {"Vzz_1e21_V_per_m2": 1.34, "asymmetry": 0.0, "Vzz_axis": "along ⟨100⟩ (towards a neighbouring Ir)", "isotope": "2H", "quadrupole_coupling_size_MHz": 0.093, "highest_NQR_line_MHz": 0.07}}}, "ground_state": {"method": "r²SCAN", "program": "dft", "energy_above_hull_meV_per_atom": 0, "magnetic_order": "none"}, "notes_on_the_results": {"notes": ["Among the atoms of H, Vzz lies along 3 different directions."]}, "run_times": {"this_property": ["r²SCAN single point with electric field gradients (10 atoms, 6×6×6 k-mesh): 8 s on 4 vCPUs (Intel Xeon)."]}}